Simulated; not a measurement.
{"formula": "CuCrZrS4", "space_group": "Cm", "property": "relaxed structure and formation energy", "method": {"name": "r²SCAN", "program": "dft", "known_error": "On compounds other than oxides and halides in our tests, it missed measured formation enthalpies by 0.06 eV per atom and volumes by 1.6% on average. Its competing phases and elements may have used any of our builds. Put on one zero, their energies agreed within 0.13 meV per atom in nine of ten, but about one magnetic run in fifty ended in another state."}, "notes": ["A learned potential took the relaxation's first steps, and DFT finished it. No distortion of lower symmetry was looked for, except any that an order of spins or orbitals brings, so the crystal may be unstable against one.", "The hull is built from a list of measured and predicted phases of these elements, in the same method. Most of those were relaxed by a learned potential and then loosely by DFT, which in a few left the potential's cell as it was.", "In our tests the cohesive energies of 22 transition metals missed by 0.4 eV per atom on average, and a compound carries its elements' errors in proportion.", "A label such as S1 counts that element's sites, in the structure's order.", "The formation energy is relative to fcc Cu, antiferromagnetic bcc Cr, ω-Zr (lower in r²SCAN than its usual form) and orthorhombic S₈.", "Its gap is called direct or indirect in the zone of the magnetic cell, which is twice as large as the crystal's primitive cell and folds its bands.", "r²SCAN can choose the wrong magnetic order, or give one to a crystal that really has none."], "caution": "Some of these results are doubtful; see the notes after them.", "values": {"formation_energy_eV_per_atom": -1.191, "energy_above_hull_meV_per_atom": 52, "cohesive_energy_eV_per_atom": 4.75, "band_gap_eV": 0.81, "gap_is_direct": false, "least_direct_gap_eV": 1.03, "density_g_per_cm3": 4.03, "volume_Å3_per_atom": 19.74, "magnetic_order": "antiferromagnetic", "kind_of_order_is_decided_in_this_method": true, "net_moment_μB_per_formula_unit": 0.0, "dimensions_of_bonding": 3, "is_polar": true, "nearest_neighbours_Å": {"Cu–S": 2.2, "Cr–S": 2.41, "Zr–S": 2.52}, "neighbours": {"Cu": "4 S (1 at 2.20, 1 at 2.32 and 2 at 2.35 Å) and 1 Cr at 2.70 Å [CuS₄, with angles of 95, 100, 120 and 122°]", "Cr": "6 S (3 at 2.41, 1 at 2.48 and 2 at 2.54 Å) and 1 Cu at 2.70 Å [CrS₆ octahedron, angles 86 to 97°]", "Zr": "6 S at 2.52 to 2.60 Å [ZrS₆ octahedron, angles 85 to 93°]", "S1": "1 Cu at 2.32 Å, 1 Cr at 2.48 Å and 2 Zr at 2.57 Å", "S2": "1 Cr at 2.41 Å and 2 Zr at 2.52 Å", "S3": "2 Cu at 2.35 Å, 2 Cr at 2.54 Å and 1 Zr at 2.55 Å", "S4": "1 Cu at 2.20 Å, 2 Cr at 2.41 Å and 1 Zr at 2.60 Å"}, "shortest_distances_of_other_pairs_Å": {"Cr–Zr": 3.55, "Cu–Cu": 3.6, "Cr–Cr": 3.6, "Zr–Zr": 3.6}, "lowest_mixture_of_other_formulas": [{"formula": "CuCr2S4", "space_group": "Fd-3m", "share_of_atoms": 0.5, "formation_energy_eV_per_atom": -0.89, "structure_is_from": "the Materials Project"}, {"formula": "CuZr2S4", "space_group": "Fd-3m", "share_of_atoms": 0.5, "formation_energy_eV_per_atom": -1.546, "structure_is_from": "the Materials Project"}], "energy_above_that_mixture_meV_per_atom": 27}, "structure": {"cell": {"a": 12.549, "b": 3.599, "c": 6.189, "beta": 98.67}, "sites": [["Cu", "2a", 0, 0, 0], ["Cr", "2a", 0.2179, 0, 0.0656], ["Zr", "2a", 0.712, 0, 0.5578], ["S", "2a", 0.0973, 0, 0.7097], ["S", "2a", 0.3265, 0, 0.4224], ["S", "2a", 0.5959, 0, 0.1819], ["S", "2a", 0.8229, 0, 0.9479]], "relaxed_in": "r²SCAN", "before_relaxation": {"source": "a calculated one from the Alexandria database", "space_group": "Cm", "cell": {"a": 12.631, "b": 3.607, "c": 6.163, "beta": 98.07}, "sites": [["Cu", "2a", 0, 0, 0], ["Cr", "2a", 0.2177, 0, 0.0646], ["Zr", "2a", 0.714, 0, 0.5537], ["S", "2a", 0.0991, 0, 0.7095], ["S", "2a", 0.3287, 0, 0.4167], ["S", "2a", 0.596, 0, 0.1817], ["S", "2a", 0.8228, 0, 0.9478]]}}, "notes_on_the_results": {"notes": ["Through its 4 S, Cu shares a face with 1 Cr, and corners with 2 Cu (Cu–S–Cu 100°), 4 Cr and 5 Zr. Through its 6 S, Cr shares a face with 1 Cu, edges with 2 Cr and 4 Zr, and corners with 4 Cu. Through its 6 S, Zr shares edges with 4 Cr and 2 Zr, and corners with 5 Cu.", "The crystal lies 52 meV per atom above another structure of this formula, one from the Materials Project in space group Imma. That structure has a formation energy of −1.243 eV per atom and 18.8 Å³ per atom, and is listed with 14 atoms in its primitive cell. On its own mesh of k-points, that structure's gap is 0.3 eV in r²SCAN (a full calculation may find another magnetic order, and a gap that differs by about 1 eV).", "Without a U, the gap in r²SCAN of a compound with moments on an open d shell can be several times too narrow."]}, "run_times": {"relaxation_and_ground_state": ["The learned potential PET-OMat, first guess at the structure, which DFT may not use (7 atoms): 9 s on 4 vCPUs (AMD EPYC).", "r²SCAN single point, 9 runs: from 8 s (7 atoms, 128 k-points, light settings) to 42 s (7 atoms, 288 k-points, spin-polarised) on 4 vCPUs (AMD EPYC), summing to 3.0 min.", "r²SCAN single point, 5 runs (spin-polarised): from 8 s (14 atoms, 64 k-points, light settings) to 22 s (28 atoms, 36 k-points, light settings) on 16 vCPUs (AMD EPYC), summing to 73 s.", "r²SCAN relaxation (7 atoms, 128 k-points, spin-polarised, 7 steps): 13 s on 16 vCPUs (AMD EPYC).", "r²SCAN single point with band energies, 2 runs (14 atoms, 144 k-points, spin-polarised): 20 s (bands at 32 k-points) and 38 s (bands at 156 k-points) on 16 vCPUs (AMD EPYC).", "Together these used 51 vCPU-minutes."]}}